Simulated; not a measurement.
{"formula": "PbMg2Cl6", "space_group": "P-31m", "property": "band gap under pressure", "method": {"name": "r²SCAN+rVV10, from cells of slightly less and more volume with the shape and atoms relaxed, at 0 K", "program": "dft", "known_error": "In our tests of r²SCAN on nine mostly stiff crystals without moments, the gap's dE/d ln V was on average 1.0 eV from the measured one and its dE/dP 7 meV per GPa, though a soft crystal's error per GPa can be many times that."}, "notes": ["The slopes leave out spin–orbit coupling, which can change them.", "The remaining notes are on the crystal's structure and ground state.", "Without spin–orbit coupling, the gap in r²SCAN+rVV10 of a halide of Tl or Pb is typically about 10% too narrow.", "With spin–orbit coupling a gap in r²SCAN+rVV10 is usually too narrow, so it needn't be nearer the real one than the gap without."], "structure": {"cell": {"a": 6.466, "c": 6.155}, "sites": [["Pb", "1a", 0, 0, 0], ["Mg", "2d", "1/3", "2/3", 0.5], ["Cl", "6k", 0.3659, 0, 0.2706]], "relaxed_in": "r²SCAN+rVV10", "starting_structure": "a calculated one from the Alexandria database"}, "values": {"gap_slope_with_pressure_meV_per_GPa": 25.6, "gap_slope_with_log_volume_eV": -1.03, "least_direct_gap_slope_with_log_volume_eV": -1.69, "hydrostatic_bulk_modulus_GPa": 40.3}, "ground_state": {"method": "r²SCAN+rVV10", "program": "dft", "energy_above_hull_meV_per_atom": 23, "band_gap_eV": 4.69, "band_gap_with_spin_orbit_eV": 3.66, "magnetic_order": "none"}, "notes_on_the_results": {"notes": ["With 2% less and more volume (steps of 0.02 in ln V), and the shape and atoms relaxed, the pressure changes by +0.85 and −0.76 GPa, which is a bulk modulus of 40.3 GPa. Each 1% of volume changes a by 0.24% and c by 0.53%.", "The r²SCAN+rVV10 gap changes by +18 meV when squeezed and by −23 meV when stretched, so dE/d ln V is −1.03 eV and dE/dP is 25.6 meV per GPa.", "The least direct gap changes by +31 meV when squeezed and by −36 meV when stretched, so its dE/d ln V is −1.69 eV and its dE/dP is 41.8 meV per GPa."]}, "run_times": {"this_property": ["r²SCAN+rVV10 relaxation in a fixed cell, 5 runs (9 atoms, 6×6×6 k-mesh): from 4 s (2 steps) to 12 s (3 steps) on 16 vCPUs (Intel Xeon), summing to 42 s.", "r²SCAN+rVV10 single point with band energies, 3 runs (9 atoms, 4×4×4 k-mesh, bands at 21 k-points): 10 s each on 4 vCPUs (Intel Xeon), summing to 30 s.", "Together these used 13 vCPU-minutes."]}}